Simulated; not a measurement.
{"subject": "Diffusion of one Ru adatom on Co(0001) with Al in a quarter of its top layer", "series": ["Adatoms on Co(0001) with Al in a quarter of its top layer, in which the adatom changes", "Ru adatoms on Co(0001), with a solute in a quarter of its top layer, in which the solute changes"], "substrate": "The cell has Al₄Co₆₀ and one adatom, in 10.06 × 10.06 Å at 60°, and is 22.0 Å high. It was cut from the hcp crystal (a = 2.516 Å in RPBE, and r²SCAN+rVV10's c/a of 1.626), with close-packed rows along x, and its lowest 32 atoms are held. The added element's arrangement is a chosen model, p(2×2), and wasn't compared with others, such as mixed, clustered or misfitted ones. In RPBE the slab's moments of over 0.3 μB are all parallel. The clean slab was relaxed in each semilocal method, also from one random shake, which found nothing lower by over 0.02 eV. No other reconstruction was tried, whatever the real face does.", "method": {"RPBE": "Plane-wave PAW in the DFT code, with a cutoff of 420 eV (the middle of a smooth one), 3 × 3 k-points centred on Γ, Gaussian smearing of 0.15 eV extrapolated to zero, and a dipole correction. Spin is collinear, with a free moment. Each site and saddle is converged to 0.03 eV/Å on DFT's own forces, and each saddle's DFT curvature along its path is negative or nearly zero, unless a doubt says otherwise. Forces had an SCF tolerance of 1e-6 eV an atom, which is looser than the default. Each energy had the default, and the program's search for lower electronic states. In a magnetic slab that search keeps the order of the slab's moments.", "r²SCAN+rVV10": "Converged in the same way at its own lattice constant (-2.1%), with a cutoff of 510 eV. RPBE's points didn't give its barriers, so it had a search of its own, from those paths.", "search": "The learned potential PET-OMat-S v1.0.0, corrected to this case's 14 RPBE points, proposed the structures. From 10 unlike places it found 2 sites and traced 1 path between sites, and 5 exchanges with one surface atom, of which DFT followed the lowest if it came within about 0.6 eV of the hops. Every energy here is DFT's, but which sites a saddle joins, and the stability of each point in other directions, rest on that corrected potential. An exchange that DFT didn't follow can still end far below the adatom's lowest site.", "left_out": "The energies have no zero-point or thermal part, and no spin–orbit coupling. The cell is neutral, and the surface has no defects but those named."}, "known_errors": ["No measurement on a strained, capped, alloyed or partly covered metal was compared. Against 87 measured barriers on flat faces, mostly of metals, r²SCAN+rVV10's median error is 26% (0.08 eV), more often too high than too low, which misses our mark of 20%. Between cases that share an adatom or a substrate and differ by over 0.1 eV, it has the right order in 169 of 186 pairs, with a mean error of 47% of the mean difference. The measurements have errors too, and those of different laboratories sometimes differ severalfold. On the 67 that all three have, the median errors are 25% in r²SCAN+rVV10, 26% in PBEsol and 19% in RPBE.", "Against 26 measured adsorption energies of metal atoms, nearly all on metals, r²SCAN+rVV10's median error is 26% (0.53 eV; always guessing the measured median gives 15%), and it binds too strongly in 21. That misses our mark of 10%.", "A harder search from other starts, begun on another potential, was made for 24 random cases of this sort. It changed none of 31 barriers by over 0.03 eV, and 2 more had a value in only one of the searches. Rearranged structures are only met by chance, and it met one over 0.1 eV below the usual search's lowest in 1 of those cases. In one its lowest site was 1.6 eV (20%) higher.", "In 15 random cases on flat metals, two more layers with a finer k-mesh and more vacuum changed barriers by a mean of 0.01 eV (2% of their mean size) and at most 0.03 eV, and adsorption energies by a mean of 0.04 eV (1% or less of their mean size) and at most 0.14 eV. In 1 case the larger cell gave no barrier. In one more the two cells' lowest sites were unlike structures, 2.8 eV apart.", "In 11 random cases on flat metals, a wider cell changed barriers by a mean of 0.01 eV (3% of their mean size) and at most 0.07 eV, and adsorption energies by a mean of 0.04 eV (1% of their mean size) and at most 0.11 eV. In one more the two cells' lowest sites were unlike structures, 1.1 eV apart."], "meanings": "An adsorption energy is from the clean slab and the free atom, and is negative where the atom binds. A barrier for hopping is the highest saddle on the lowest route that was found from the adatom's lowest site to a copy of it, less that site's energy. A structure counts as rearranged, and not as a site, if an atom of the slab has left its place, or if the adatom lies over 2 Å below where it would touch the slab from above (by covalent radii).", "energies_eV": {"barrier for hopping, in the easiest direction": {"RPBE": 0.576, "r²SCAN+rVV10": 0.767}, "adsorption energy": {"RPBE": -4.325, "r²SCAN+rVV10": -4.995}}, "rates_per_second": {"about": "At 25, 100, 250 and 400 °C, for crossing one copy of that saddle from the site that its barrier counts from, by transition-state theory with no tunnelling or recrossing. Every method takes RPBE's prefactors, which treat the adatom alone, on a held slab, as a quantum harmonic oscillator. The prefactors haven't been checked against measurements, and an error of 0.1 eV in a barrier changes a rate 49-fold at 25 °C and 5.6-fold at 400 °C.", "hopping, in the easiest direction": {"prefactor": "1.7e12, 1.7e12, 1.7e12, 1.7e12 (from vibrations of 2.5, 2.5 and 5.7 THz at the site, and 3.8 and 5.6 THz across the saddle)", "RPBE": "3.1e2, 2.8e4, 4.8e6, 8.3e7", "r²SCAN+rVV10": "1.8e-1, 7.4e1, 7.0e4, 3.1e6"}}, "routes_in_RPBE": {"barrier for hopping, in the easiest direction": "Routes of this height span the whole plane. On the corrected potential one of them has 2 moves, of 2.9 and 2.9 Å, and advances by (2.5, 4.3) Å."}, "sites_and_saddles_in_RPBE": {"lowest site": {"place": "an hcp hollow (above an atom of the second layer)", "nearest_neighbours_A": "3 Co at 2.38", "height_over_the_clean_slab's_outermost_atom_A": 1.52, "most_displaced_atom_of_the_slab": "Co, by 0.08 Å", "adatom's_Bader_charge_e": -0.17, "adatom's_Hirshfeld_moment_muB_along_the_top_layer's": 2.13, "change_in_the_work_function_eV": -0.37, "atoms_around_the_adatom_A": "Ru 0.00 0.00 0.00; Co -1.33 -0.77 -1.82; Co 0.00 1.53 -1.82; Co 1.33 -0.77 -1.82; Al -2.49 1.44 -1.48; Al 0.00 -2.88 -1.48; Al 2.49 1.44 -1.48; Co 0.00 0.00 -3.80"}, "saddle of the hop": {"energy_over_the_lowest_site_eV": 0.576, "place": "0.3 Å from a bridge", "nearest_neighbours_A": "1 Co at 2.25, 1 Al at 2.39", "height_over_the_clean_slab's_outermost_atom_A": 1.53, "most_displaced_atom_of_the_slab": "Co, by 0.20 Å", "adatom's_Bader_charge_e": -0.58, "adatom's_Hirshfeld_moment_muB_along_the_top_layer's": 1.7, "change_in_the_work_function_eV": -0.38, "adatom's_rough_share_of_the_motion_along_the_path": 0.91, "atoms_around_the_adatom_A": "Ru 0.00 0.00 0.00; Co -0.52 0.96 -1.96; Al 0.88 -1.50 -1.63; Co -1.64 -1.33 -1.70; Co 1.99 0.78 -1.68; Co -2.97 0.82 -1.83; Co 0.82 3.03 -1.83; Al -1.72 3.01 -1.51; Co -0.44 -0.64 -3.82; Co -0.45 -3.59 -1.85; Co 3.37 -1.37 -1.85"}, "other site 1": {"energy_over_the_lowest_site_eV": 0.05, "place": "an fcc hollow (above no atom of the second layer)", "nearest_neighbours_A": "3 Co at 2.38", "height_over_the_clean_slab's_outermost_atom_A": 1.54, "most_displaced_atom_of_the_slab": "Co, by 0.08 Å", "adatom's_Bader_charge_e": -0.18, "adatom's_Hirshfeld_moment_muB_along_the_top_layer's": 2.1, "change_in_the_work_function_eV": -0.39, "atoms_around_the_adatom_A": "Ru 0.00 0.00 0.00; Co 1.32 0.76 -1.83; Co 0.00 -1.52 -1.83; Co -1.32 0.76 -1.83; Al 2.48 -1.44 -1.47; Al 0.00 2.87 -1.47; Al -2.49 -1.44 -1.47; Co 1.26 -0.73 -3.82; Co 0.00 1.46 -3.82; Co -1.27 -0.73 -3.82"}}, "in_the_other_searches": {"r²SCAN+rVV10": {"lowest site": {"place": "an fcc hollow (above no atom of the second layer)", "nearest_neighbours_A": "3 Co at 2.35", "size_of_the_adatom's_moment_muB": 2.24}, "saddle of the easiest hop": {"place": "0.5 Å from a bridge", "nearest_neighbours_A": "1 Co at 2.23, 1 Al at 2.38", "size_of_the_adatom's_moment_muB": 2.02}}}, "clean_surface": {"work_function_eV": {"RPBE": 4.57, "r²SCAN+rVV10": 4.69}, "top_layer's_d_band_centre_from_the_Fermi_level_eV": {"RPBE": {"Co": -1.39}}, "largest_Hirshfeld_moment_of_an_atom_muB": {"RPBE": 1.82, "r²SCAN+rVV10": 1.86}}, "free_atom": {"moment_muB": {"RPBE": 4.0, "r²SCAN+rVV10": 4.0}}, "run_times": ["r²SCAN+rVV10 relaxation of a bulk metal in the DFT code (2 atoms): 14 s on 8 vCPUs (AMD EPYC).", "r²SCAN+rVV10 relaxation of a clean slab (64 atoms): 313 s on 16 vCPUs (AMD EPYC).", "RPBE relaxation of a bulk metal in the DFT code (2 atoms): 13 s on 8 vCPUs (AMD EPYC).", "RPBE relaxation of a clean slab, 2 runs (64 atoms): 34 to 230 s each on 16 vCPUs (AMD EPYC, Intel Xeon).", "search for sites and paths on the learned potential PET-OMat-S v1.0.0 (65 atoms): 275 s on 8 vCPUs (AMD EPYC).", "RPBE single points that steer the search in the DFT code, 4 runs (65 atoms): 52 to 130 s each on 16 vCPUs (AMD EPYC, Intel Xeon).", "search for sites and paths on the learned potential PET-OMat-S v1.0.0, corrected to the DFT points so far, 4 runs (65 atoms): 139 to 318 s each on 8 vCPUs (AMD EPYC).", "RPBE points that settle a minimum, and its search for lower states, in the DFT code, 2 runs (65 atoms): 154 to 199 s each on 16 vCPUs (AMD EPYC, Intel Xeon).", "RPBE points that settle a saddle, and its search for lower states, in the DFT code (65 atoms): 218 s on 16 vCPUs (AMD EPYC).", "RPBE single point of a clean slab, with the search for lower states, in the DFT code (64 atoms): 155 s on 16 vCPUs (AMD EPYC).", "RPBE states of a free atom in the DFT code (1 atoms): 16 s on 8 vCPUs (AMD EPYC).", "RPBE single points for the adatom's vibrations in the DFT code, 2 runs (65 atoms): 213 to 244 s each on 16 vCPUs (AMD EPYC).", "r²SCAN+rVV10 single point of a clean slab, with the search for lower states, in the DFT code (64 atoms): 683 s on 16 vCPUs (Intel Xeon).", "r²SCAN+rVV10 states of a free atom in the DFT code (1 atoms): 43 s on 8 vCPUs (AMD EPYC).", "r²SCAN+rVV10 points that settle a minimum, and its search for lower states, in the DFT code, 2 runs (65 atoms): 275 to 363 s each on 16 vCPUs (AMD EPYC, Intel Xeon).", "r²SCAN+rVV10 points that settle a saddle, and its search for lower states, in the DFT code (65 atoms): 576 s on 16 vCPUs (AMD EPYC).", "r²SCAN+rVV10 single points that steer the search in the DFT code, 5 runs (65 atoms): 126 to 291 s each on 16 vCPUs (AMD EPYC, Intel Xeon)."]}